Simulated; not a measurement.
{"formula": "NdBr3", "space_group": "Cmcm", "property": "electric field gradients and quadrupole couplings", "method": {"name": "r²SCAN+rVV10", "program": "our DFT code", "known_error": "In our tests on 74 crystals, 83 quadrupole couplings of various elements lay typically 10% from the measured ones, and within 25% four times in five, though small ones can be far off."}, "notes": ["The gradients are for atoms at rest. Vzz is the tensor's principal value of largest size. A coupling is the size of eQVzz/h, for the isotope's tabulated quadrupole moment Q (Stone, IAEA, INDC(NDS)-0833, 2021). A site's number counts its element's sites in the structure's order.", "Any hyperfine field from the 4f moments of Nd is left out.", "The remaining notes are on the crystal's structure and ground state.", "Nd is calculated as trivalent, with its 4f electrons held in the core, so their moment and levels are left out. Its PAW file is pslibrary's, regenerated with an added f projector that was set by agreement with VASP.", "The gap in r²SCAN+rVV10 is usually too narrow, but the 4f levels that are left out, above all Pr's and Tb's, can really lie inside a wide gap, and make the real one narrower still."], "structure": {"cell": {"a": 4.113, "b": 12.658, "c": 9.165}, "sites": [["Nd", "4c", 0, 0.2433, 0.25], ["Br", "4c", 0, 0.5801, 0.25], ["Br", "8f", 0, 0.1447, 0.5648]], "relaxed_in": "r²SCAN+rVV10", "starting_structure": "a calculated one from the Materials Project"}, "values": {"sites": {"Nd": {"Vzz_1e21_V_per_m2": null}, "Br1": {"Vzz_1e21_V_per_m2": -15.9, "asymmetry": 0.1, "Vzz_axis": "along c", "isotope": "79Br", "quadrupole_coupling_size_MHz": 118, "highest_NQR_line_MHz": 59.3}, "Br2": {"Vzz_1e21_V_per_m2": -7.43, "asymmetry": 0.53, "Vzz_axis": "at 74° to its shortest bond (to Nd)", "isotope": "79Br", "quadrupole_coupling_size_MHz": 55.4, "highest_NQR_line_MHz": 29.0}}}, "ground_state": {"method": "r²SCAN+rVV10", "program": "our DFT code", "energy_above_hull_meV_per_atom": 0, "magnetic_order_without_4f_moments": "none"}, "notes_on_the_results": {"notes": ["In 10²¹ V/m², Vzz comes out as −6.55 (asymmetry 0.17) at Nd. That isn't given as a value, since the 4f electrons are frozen as a round shell, which leaves out their own gradient.", "By Löwdin's projections, Br1's p orbital along the axis of Vzz holds 1.89 electrons, and the two across it 1.75 each on average; Br2's p orbital along the axis of Vzz holds 1.84 electrons, and the two across it 1.77 each on average. These counts move charge from anions to cations, so they compare only between sites with like neighbours, and to about 0.03 electron. In our tests an imbalance of under 0.2 electron followed the gradient poorly."]}, "run_times": {"this_property": ["Our DFT code, r²SCAN+rVV10 single point with electric field gradients (8 atoms, 162 k-points): 14 s on 4 vCPUs (AMD EPYC).", "Our DFT code, r²SCAN+rVV10 single point (8 atoms, 162 k-points): 18 s on 4 vCPUs (AMD EPYC).", "Together these used 2.1 vCPU-minutes."]}}